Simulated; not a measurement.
{"formula": "La3Mo4O16F", "space_group": "P-1", "property": "point defect", "of": {"defect": "O on F's site"}, "method": {"name": "r²SCAN supercell at one k-point, searched from several starting structures in PBEsol, corrected for its size, and set against HSE06's band edges", "program": "VASP 6.6.1, with our DFT code for the band edges and the permittivity, and pydefect 0.10.1 for the correction"}, "notes": ["Charges from +1 to −1 were calculated, in a supercell of 96 atoms whose images lie 9.4 Å apart. There, at one mean-value k-point, away from Γ, VASP relaxed ten defect structures with PBEsol, and then, with r²SCAN, the best at each charge that the defect held. A relaxation stops, often at its first step in the second functional, once it is predicted to gain under 4 meV more in the first or 8 meV in the second, and that gain is counted. One that runs out of steps may have up to 50 meV left. The size correction (after Kumagai and Oba) uses a static permittivity of 11.8 to 14.1 by axis.", "The remaining notes are on the crystal's structure and ground state.", "In a wide-gap oxide of Ti, V, Nb, Ta, Mo or W, the gap in r²SCAN is typically 0 to 15% below the measured edge of absorption, by our tests."], "caution": "Some of these results are doubtful; see the notes after them.", "values": {"host_band_gap_eV": 5.09, "stable_charges": [1, 0, -1], "transition_levels": [{"charges": "+1/0", "above_valence_band_eV": 1.76, "below_conduction_band_eV": 3.33}, {"charges": "0/-1", "above_valence_band_eV": 1.91, "below_conduction_band_eV": 3.18}], "formation_energy_with_fermi_level_at_valence_band_top_eV": {"+1": 0.0, "0": 1.76, "-1": 3.67}, "formation_energy_with_fermi_level_in_mid_gap_eV": 1.13, "growth_for_these_energies": {"favours_the_defect": "most", "chemical_potentials_from_elements_at_0_K_eV": {"O": -1.1, "F": -3.14}, "in_equilibrium_with": ["the phases into which the crystal would decompose, in its place", "O₂ gas at 1000 K and 1 bar", "solid LaF₃ from the Materials Project", "solid La₂Mo₃O₁₂ from the Materials Project", "solid La₆Mo₈O₃₃"]}, "opposite_growth": {"chemical_potentials_from_elements_at_0_K_eV": {"O": -2.16, "F": -3.58}, "in_equilibrium_with": ["the phases into which the crystal would decompose, in its place", "solid LaF₃ from the Materials Project", "solid La₂Mo₃O₁₂ from the Materials Project", "solid MoO₂ from the Materials Project"], "adds_to_formation_energy_eV": 0.62}, "unpaired_electrons": {"+1": 0, "0": 1, "-1": 0}, "capture_of_a_carrier": {"charge_before": 0, "captures": "electron", "zero_phonon_line_eV": 3.18, "relaxation_energy_eV": 1.68, "mean_phonon_energy_meV": 51, "huang_rhys_factor": 33.0, "classical_barrier_to_nonradiative_capture_eV": 0.33, "emission_peak_if_radiative_eV": 1.5, "emission_width_at_300_K_eV": 0.79}}, "structure": {"cell": {"a": 7.255, "b": 7.461, "c": 14.74, "alpha": 102.36, "beta": 101.33, "gamma": 100.24}, "sites": [["La", "2i", 0.1085, 0.1643, 0.2389], ["La", "2i", 0.2162, 0.7206, 0.3774], ["La", "2i", 0.2797, 0.6555, 0.1052], ["Mo", "2i", 0.1603, 0.4255, 0.8309], ["Mo", "2i", 0.2286, 0.2598, 0.4883], ["Mo", "2i", 0.3089, 0.0918, 0.015], ["Mo", "2i", 0.4003, 0.9246, 0.6715], ["O", "2i", 0.0291, 0.7859, 0.2139], ["O", "2i", 0.0697, 0.2275, 0.5616], ["O", "2i", 0.0915, 0.5448, 0.9321], ["O", "2i", 0.1249, 0.543, 0.7412], ["O", "2i", 0.1429, 0.9613, 0.9081], ["O", "2i", 0.164, 0.4168, 0.4186], ["O", "2i", 0.191, 0.9176, 0.7151], ["O", "2i", 0.2086, 0.0572, 0.3921], ["O", "2i", 0.24, 0.3051, 0.0436], ["O", "2i", 0.2631, 0.9957, 0.1141], ["O", "2i", 0.3346, 0.8928, 0.5466], ["O", "2i", 0.3951, 0.388, 0.8611], ["O", "2i", 0.4349, 0.8498, 0.2765], ["O", "2i", 0.4505, 0.8272, 0.0001], ["O", "2i", 0.4635, 0.3375, 0.5595], ["O", "2i", 0.4752, 0.2444, 0.3], ["F", "2i", 0.2317, 0.4854, 0.2309]], "relaxed_in": "r²SCAN", "starting_structure": "a calculated one from the Materials Project"}, "ground_state": {"method": "r²SCAN", "program": "our DFT code", "energy_above_hull_meV_per_atom": 8, "magnetic_order": "none"}, "notes_on_the_results": {"notes": ["Aligned by the mean electrostatic potential, HSE06's valence-band top lies 0.69 eV below r²SCAN's, and its conduction-band bottom 0.40 eV above r²SCAN's, whose gap is 4.00 eV with the supercell's settings. Unless it is said below, a deep level stays put while those edges move, so its depth changes by that edge's shift.", "At a charge of −1, it has 3 La at 2.25 to 2.35 Å and 6 O at 2.72 to 3.12 Å, where F had 3 La at 2.44 to 2.51 Å and 6 O at 2.68 to 2.95 Å. At a charge of 0, with one unpaired electron and 68% of the atoms' spin on one O, it has 6 O at 2.25 to 3.12 Å, 3 La at 2.44 to 2.56 Å and 1 Mo at 2.71 Å, where F had 3 La at 2.44 to 2.51 Å and 6 O at 2.68 to 2.95 Å, and lies 0.3 Å off the site. At a charge of +1, it has 3 O at 1.50 to 2.76 Å and 2 La at 2.52 Å, where F had 3 La at 2.44 to 2.51 Å and 6 O at 2.68 to 2.95 Å (of which 1 La is now 3.18 Å away and 3 O are now 3.04 to 3.47 Å away), and lies 1.0 Å off the site.", "These energies put the crystal 8 meV per atom above its competing phases of other formulas, which is within the functional's error, so it is taken as level with them, which narrows the chemical potentials' range or fixes them.", "At a charge of 0 the defect can capture an electron from the conduction-band bottom, which frees 3.18 eV. The atoms then move, by 5.1 amu^½ Å in mass-weighted distance, and give 1.68 eV to phonons, so the emission peaks at 1.50 eV. Of that relaxation, 0.32 eV is the correction for the cell's size, mostly for the ions' polarisation beyond it. The motion and its forces are only those within the cell. By the forces that set off that motion, the phonons' mean energy is 51 meV, and so the Huang–Rhys factor is 33. That makes the band 0.69 eV wide at half its height in the cold, and 0.79 eV at 300 K. The two states' parabolas cross 0.33 eV up, which is the classical barrier to capture without light. Any error in HSE06's gap passes into these energies. Stiff modes rule the phonons' mean energy, so the Huang–Rhys factor is a lower bound. The electron is taken from its band's edge, though by this method it first traps itself in this crystal, by 1.06 eV, which would lower the zero-phonon line by as much. In our tests in GaN, this method's emission peaks were 0.15 to 0.9 eV too low.", "At a charge of +1 at least one starting structure didn't settle, or rearranged the whole cell, and is left out.", "F₂ and O₂ are taken as no richer than at 1000 K and 1 bar, and all else is at 0 K. With the Fermi level less than 1.42 eV below the conduction-band bottom its energy is below zero, so it would form until it had pushed the Fermi level back.", "The charge 0 is stable by only 0.07 eV, which is within this method's error, so it may not be stable at all. Only the nearest neighbours are listed, so longer bonds may be left out. In such a compound of Mo, HSE06's gap may be too wide as well as too narrow, and the levels' depths err with it. The edges' error also passes into the formation energies of charged states, and of those with a shallow or localised carrier."], "on_the_method": {"known_error": "This sort of defect wasn't checked systematically, but donors' levels deeper than 0.1 eV were 0.4 eV from measured ones on average, and anion vacancies' 0.6 eV; formation energies were 0.5 eV off for Schottky and Frenkel pairs, nearly all in halides, and a like calculation of neutral oxygen vacancies was 0.8 eV off."}}, "run_times": {"this_property": ["Our DFT code, r²SCAN single point (48 atoms, 18 k-points): 17 s on 16 vCPUs (AMD EPYC).", "Our DFT code, HSE06 single point with band energies (48 atoms, 8 k-points, bands at 5 k-points): 8.1 min on 32 vCPUs (AMD EPYC).", "Our DFT code, r²SCAN single point with band energies (48 atoms, 32 k-points, bands at 4 k-points): 11 s on 16 vCPUs (AMD EPYC).", "Our DFT code, r²SCAN DFPT Γ-point phonons, permittivity and Born charges with their ground state (48 atoms, 18 k-points, further k-points of its own for the field's response): 5.0 min on 16 vCPUs (AMD EPYC).", "pydefect, finite-size charge corrections, 11 runs: 2 to 3 s each on 4 vCPUs (AMD EPYC), summing to 27 s.", "Its runs, timed or not, include those on the perfect crystal, and any on an element, but not those behind its hull of competing phases."]}}